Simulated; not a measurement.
{"formula": "InP", "space_group": "F-43m", "property": "the gap and the moments in a hybrid functional", "method": {"name": "a hybrid functional, starting from the crystal as relaxed in r²SCAN+rVV10", "program": "dft", "settings": {"hybrid": "r2SCANh"}, "run_in": "r²SCANh", "as_run": ["The DFT code calculated the crystal as relaxed in r²SCAN+rVV10, with no atom moved, in r²SCANh, which has 10% exact exchange at every range, with the rest of exchange and correlation from r²SCAN."], "in_general": "Bands and any moments are made self-consistent in the hybrid from the ground state's magnetic order, with atoms held and without spin–orbit coupling. The less a crystal screens, the more exact exchange it needs. In our tests against 125 nonmagnetic solids' measured gaps, HSE06 was mostly nearer where PBE0 gave under 5 eV, which averaged 0.5 too wide. PBE0 was nearer above. Beyond 6.5 eV both fell short. The DFT code gives the levels and the moments, and our own scripts find the band edges among them."}, "notes": ["The DFT code calculated the crystal as relaxed in r²SCAN+rVV10, with no atom moved, in r²SCANh, which has 10% exact exchange at every range, with the rest of exchange and correlation from r²SCAN."], "values": {"band_gap_by_r²SCANh_in_eV": 1.55}, "structure": {"cell": {"a": 5.886}, "sites": [["In", "4a", 0, 0, 0], ["P", "4c", 0.25, 0.25, 0.25]], "relaxed_in": "r²SCAN+rVV10", "starting_structure": "a measured one from the Crystallography Open Database"}, "notes_on_the_results": {"notes": ["Band gap (r²SCANh): 1.55 eV, direct, at Γ. r²SCAN+rVV10's own gap is 1.06 eV, and direct."]}, "run_times": {"this_calculation": ["r²SCANh single point with band energies (2 atoms, 7×7×7 k-mesh, bands at 2 k-points): 8 s on 16 vCPUs (Intel Xeon)."]}}